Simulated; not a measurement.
{"material": "amorphous Hf₅₉Si₃₀Al₁₁ oxide", "nominal_atomic_percent": {"Al": 3.74, "Hf": 20.03, "O": 66.04, "Si": 10.19}, "how_its_cells_were_made": "The learned potential PET-MAD-S 1.6 cooled 6 melts of about 100 atoms (starting temperature 4300 to 4500 K) at 96 to 99 K/ps, with its pressure corrected to DFT's, to 45% of their starting temperature, and then to 300 K in a few ps. VASP, in r²SCAN+rVV10 without spin, then relaxed each glass's atoms and volume at 0 K. Springs kept the hot anions from pairing. So fast a quench leaves more disorder than a real glass has, and the composition may really crystallise or unmix.", "cell": "Number 2 of 6. One cell's values scatter about the glass's.", "atoms_in_the_cell": {"Al": 4, "Hf": 20, "O": 66, "Si": 10}, "structure": {"method": "A learned potential's quench, last relaxed in r²SCAN+rVV10 by our DFT code.", "cubic_cell_side_angstrom": 10.935, "positions_angstrom": {"Al": [[9.3, 0.77, 6.27], [10.44, 2.92, 8.4], [3.65, 2.51, 5.81], [7.95, 5.2, 9.37]], "Hf": [[1.37, 9.21, 10.74], [6.36, 7.73, 10.02], [7.82, 3.5, 5.3], [1.66, 1.96, 0.28], [2.17, 4.36, 3.26], [5.1, 3.51, 10.78], [4.87, 8.43, 5.08], [4.47, 0.44, 10.55], [4.16, 6.94, 2.18], [2.53, 6.77, 6.12], [10.27, 8.93, 5.67], [0.69, 6.34, 0.66], [10.67, 5.58, 5.36], [7.61, 6.83, 4.06], [9.74, 1.03, 3.0], [3.84, 9.27, 8.26], [1.59, 8.89, 3.46], [5.66, 5.1, 6.95], [9.34, 8.52, 9.42], [7.6, 2.29, 8.95]], "O": [[7.89, 9.01, 0.04], [0.96, 3.69, 7.87], [8.2, 8.02, 2.57], [3.56, 8.98, 2.05], [9.33, 2.87, 2.34], [2.12, 1.73, 6.01], [10.47, 10.21, 10.14], [10.83, 0.93, 1.13], [6.23, 3.26, 4.11], [10.01, 5.32, 1.25], [0.51, 1.56, 3.89], [9.61, 4.15, 5.99], [0.01, 0.09, 6.03], [0.93, 7.79, 5.17], [6.91, 8.13, 5.64], [4.16, 3.86, 6.78], [8.6, 1.22, 10.33], [2.16, 10.52, 4.39], [2.63, 5.97, 8.24], [2.18, 6.0, 2.07], [5.14, 9.55, 9.98], [5.87, 1.75, 10.04], [2.08, 9.2, 8.91], [2.58, 7.28, 10.74], [10.12, 8.66, 7.63], [5.65, 9.84, 6.75], [8.73, 1.61, 4.84], [5.47, 6.91, 0.65], [3.16, 7.58, 4.13], [4.95, 1.37, 5.93], [1.85, 5.16, 5.14], [7.44, 8.74, 8.31], [9.13, 3.96, 8.95], [4.25, 5.04, 3.07], [4.0, 5.07, 10.25], [8.48, 5.04, 3.48], [8.43, 10.12, 6.15], [0.9, 5.19, 9.96], [0.5, 6.14, 7.2], [6.94, 3.97, 10.14], [3.43, 2.32, 10.42], [8.5, 10.65, 2.13], [4.2, 0.36, 8.28], [4.94, 10.07, 4.0], [0.15, 1.92, 9.8], [3.29, 8.7, 6.46], [5.66, 7.27, 3.53], [1.72, 3.23, 1.7], [10.93, 7.7, 10.27], [5.21, 3.16, 1.72], [4.53, 6.55, 6.12], [6.87, 0.81, 7.77], [3.6, 2.93, 4.01], [2.35, 0.04, 0.1], [7.01, 3.43, 7.15], [0.92, 8.33, 1.61], [4.5, 7.42, 8.93], [6.96, 5.41, 5.48], [6.51, 5.97, 8.57], [6.15, 9.44, 1.78], [10.63, 9.7, 3.79], [4.55, 0.48, 1.59], [0.07, 4.67, 3.5], [9.36, 7.14, 5.14], [8.36, 6.78, 9.94], [9.36, 1.73, 7.7]], "Si": [[7.23, 9.23, 6.8], [4.95, 3.55, 3.25], [1.26, 0.76, 5.08], [1.15, 5.19, 8.37], [5.41, 0.56, 7.18], [7.76, 9.3, 1.66], [9.67, 4.42, 2.53], [4.79, 10.05, 2.4], [3.43, 6.42, 9.64], [10.09, 0.79, 10.61]]}}, "density": {"method": "The volume that VASP's r²SCAN+rVV10 gave after the learned potential's quench.", "known_error": "It was 4% from the measured density (root mean square) in 45 oxide glasses and dense films.", "g_per_cm3": 6.37}, "thermal_conductivity": {"method": "Calculated by the harmonic theory of Allen and Feldman, in r²SCAN+rVV10 without spin, by our plane-wave PAW DFT code. That relaxed the cell's atoms again at its volume, to 0.003 eV/Å, and found its force constants by perturbation theory, at 500 eV and Γ. They were interpolated to 4×4×4 wavevectors, with the long-ranged forces of the Born charges. A mode's diffusivity sums its couplings to the others by the heat flux, and we gave that sum's delta function a Gaussian's standard deviation of 1.2 meV, which is four spacings of the lower half of the modes. The modes have Bose–Einstein statistics, and the structure is frozen at every temperature. Anharmonicity, the long free paths of sound waves, any electrons' heat and a film's interfaces are left out.", "known_error": "It usually reads low, and it failed its check on films. For about 55 bulk oxide glasses at room temperature, it gave a median 0.8 of the measured value, and 0.65 to 1.1 for eight in ten. About a quarter of those were measured as diffusivities, which we multiplied by our own heat capacities. For 19 oxide and nitride films the median was 0.8 too, but that range was 0.5 to 1.6, and it predicted the changes between one laboratory's films no better than assuming none. In–Zn and In–Ga–Zn oxides read 0.45 to 0.75, and no oxide of Hf or Zr could be checked. Other temperatures are nearly unchecked, and the cold values can be much lower still, as Si₃N₄'s was at 100 K.", "at_300_k_w_per_m_k": 0.646, "along_x_y_and_z_at_300_k_w_per_m_k": [0.701, 0.641, 0.597], "by_temperature_w_per_m_k": {"100 K": 0.318, "150 K": 0.438, "200 K": 0.528, "250 K": 0.595, "300 K": 0.646, "400 K": 0.714, "500 K": 0.754, "600 K": 0.78}}, "dielectric_response": {"method": "Perturbation theory in r²SCAN+rVV10 by our DFT code, on a shifted 2×2×2 mesh, with the ions' part from the harmonic modes at Γ. One soft mode can dominate that part in a cell.", "known_error": "These weren't themselves checked against measurements. In 356 oxide cells both constants were a median 2% above those of a method in VASP, whose static constant erred by about 25% against measured oxides. That one was 1.6 to 1.8 times too high for five of nine films with much La or Zr, and only 0.4 to 0.6 of the four highest measured constants, those of Nb₂O₅, SrTa₂O₆, LaLuO₃ and a bismuth borate.", "electronic_dielectric_constant": 3.41, "static_dielectric_constant": 11.7, "mean_born_charges_e": {"Al": 2.9, "Hf": 4.77, "O": -2.15, "Si": 3.49}}, "run_times": ["r²SCAN+rVV10 relaxation, perturbation theory with a field and Allen–Feldman sums in our DFT code (100 atoms): 702 s on 16 vCPUs (AMD EPYC)."]}